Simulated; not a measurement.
{"formula": "Sc2Pd9Pt", "space_group": "P4/mmm", "property": "orbital make-up of the electronic states", "method": {"name": "r²SCAN, with Löwdin's projections of the states", "program": "our DFT code", "known_error": "In our tests on 61 crystals, our DFT code and VASP agreed within 0.05 eV on a centre and 1 point on a share nine times in ten, but another choice of orbitals often changes a share by 10 to 60% of itself, and typically moves a centre by 0.1 eV, or by 0.3 for an early metal's d and 0.7 for a metal's p."}, "notes": ["Our DFT code projects the states on free atoms' orbitals, made orthogonal by Löwdin's method, and our own script averages over energy, so counts and shares are approximate.", "A shell's centre is the mean energy of the middle 80% of its filled states, over all its element's atoms, and its marks are the means around their 10% and 90% points. Its count includes its share of the bonds, so a formally empty shell has one too.", "Energies are from the Fermi level, and states are counted down to −12 eV, or −17 for Sc 3d. A shell may have gaps between its marks, so its centre is a mean and needn't be a level. Weight in a distant band can pull a mark far out, and the centre too.", "Densities of states are of both spins, and are converged to about 5%, except beside narrow peaks and in dips. Those at the Fermi level are averaged over about 0.1 eV, so beside a steep edge they take in its tail.", "The rest of the states lies in shells that aren't named, such as most elements' outer s, or in no orbital, as between the atoms. Most metals' empty p shells aren't projected on, so their neighbours' counts and shares take in part of that weight.", "The d shell of Sc is wide enough to take in part of the neighbours' states, so its weight in the filled states and at the Fermi level can be too high.", "These states are calculated without spin–orbit coupling, which would split Pt 5d."], "values": {"filled_shells": {"Sc 3d": {"electrons_per_atom": 1.7, "centre_eV": -2.69, "lower_mark_eV": -4.6, "upper_mark_eV": -0.7}, "Pd 4d": {"electrons_per_atom": 9.3, "centre_eV": -2.71, "lower_mark_eV": -4.6, "upper_mark_eV": -0.7}, "Pt 5d": {"electrons_per_atom": 9.0, "centre_eV": -2.65, "lower_mark_eV": -4.8, "upper_mark_eV": -0.4}}, "states_at_the_fermi_level_per_eV_per_atom": 0.68, "mean_states_per_eV_per_atom_in_ranges_from_the_fermi_level": {"−1.5 to 0 eV": 1.3, "−0.3 to 0 eV": 1.18, "0 to 0.3 eV": 0.51, "0 to 1.5 eV": 0.31}, "shares_at_the_fermi_level_percent": {"Pd 4d": 73, "Pt 5d": 10, "Sc 3d": 5, "the rest": 12}, "states_at_the_fermi_level_per_eV_per_atom_of_its_element": {"Sc 3d": 0.2, "Pd 4d": 0.66, "Pt 5d": 0.85}}, "structure": {"cell": {"a": 3.936, "c": 11.968}, "sites": [["Sc", "2g", 0, 0, 0.3319], ["Pd", "1c", 0.5, 0.5, 0], ["Pd", "2e", 0, 0.5, 0.5], ["Pd", "2h", 0.5, 0.5, 0.3328], ["Pd", "4i", 0, 0.5, 0.1661], ["Pt", "1a", 0, 0, 0]], "relaxed_in": "r²SCAN", "starting_structure": "a calculated one from the Alexandria database"}, "ground_state": {"method": "r²SCAN", "program": "our DFT code", "energy_above_hull_meV_per_atom": 42, "magnetic_order": "none"}, "notes_on_the_results": {"notes": ["Within 1.5 eV of the Fermi level the density of states, per eV and atom and averaged over about 0.1 eV, is highest (1.89) at the lower end of that range. Within 1.5 eV of the Fermi level it is lowest (0.13) at the upper end of that range."]}, "run_times": {"this_property": ["Our DFT code, r²SCAN single point with density of states (12 atoms, 243 k-points, 1,734-point k-mesh for the density of states): 24 s on 16 vCPUs (Intel Xeon)."]}}